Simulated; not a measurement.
{"formula": "Rb5O2Br", "space_group": "Cmcm", "property": "electric field gradients and quadrupole couplings", "method": {"name": "r²SCAN+rVV10", "program": "dft", "known_error": "In our tests on 74 crystals, 83 quadrupole couplings of various elements lay typically 10% from the measured ones, and within 25% four times in five, though small ones can be far off."}, "notes": ["The gradients are for atoms at rest. Vzz is the tensor's principal value of largest size. A coupling is the size of eQVzz/h, for the isotope's tabulated quadrupole moment Q (Stone, IAEA, INDC(NDS)-0833, 2021). A site's number counts its element's sites in the structure's order."], "caution": "Some of these results are doubtful; see the notes after them.", "values": {"sites": {"Rb1": {"Vzz_1e21_V_per_m2": -18.3, "asymmetry": 0.22, "isotope": "87Rb", "quadrupole_coupling_size_MHz": 58.9, "highest_NQR_line_MHz": 29.7}, "Rb2": {"Vzz_1e21_V_per_m2": -6.01, "asymmetry": 0.65, "isotope": "87Rb", "quadrupole_coupling_size_MHz": 19.4, "highest_NQR_line_MHz": 10.4}, "Rb3": {"Vzz_1e21_V_per_m2": 14.5, "asymmetry": 0.62, "isotope": "87Rb", "quadrupole_coupling_size_MHz": 46.7, "highest_NQR_line_MHz": 24.8}, "O": {"Vzz_1e21_V_per_m2": -1.22, "asymmetry": 0.73, "isotope": "17O", "quadrupole_coupling_size_MHz": 0.757, "highest_NQR_line_MHz": 0.209}, "Br": {"Vzz_1e21_V_per_m2": -1.67, "asymmetry": 0.83, "Vzz_axis": "along a", "isotope": "79Br", "quadrupole_coupling_size_MHz": 12.5, "highest_NQR_line_MHz": 6.93}}}, "structure": {"cell": {"a": 5.682, "b": 12.537, "c": 13.965}, "sites": [["Rb", "4c", 0, 0.1979, 0.25], ["Rb", "8f", 0, 0.0526, 0.615], ["Rb", "8f", 0, 0.3392, 0.5273], ["O", "8f", 0, 0.1456, 0.0582], ["Br", "4c", 0, 0.4815, 0.25]], "relaxed_in": "r²SCAN+rVV10", "starting_structure": "a calculated one from the Alexandria database"}, "ground_state": {"method": "r²SCAN+rVV10", "program": "dft", "energy_above_hull_meV_per_atom": 55, "magnetic_order": "none"}, "notes_on_the_results": {"notes": ["By Löwdin's projections, Br's p orbital along the axis of Vzz holds 1.92 electrons, and the two across it 1.92 each on average. These counts move charge from anions to cations, so they compare only between sites with like neighbours, and to about 0.03 electron. In our tests an imbalance of under 0.2 electron followed the gradient poorly.", "Where the asymmetry is near 1, Vzz's sign and axis say little.", "The remaining notes are on the crystal's structure and ground state.", "The crystal's relaxation moved far from the starting structure.", "At its size, the gap in r²SCAN+rVV10 is typically 20 to 40% too narrow, by our tests, and can be under half the real one."]}, "run_times": {"this_property": ["r²SCAN+rVV10 single point with electric field gradients (16 atoms, 80 k-points): 12 s on 16 vCPUs (Intel Xeon).", "r²SCAN+rVV10 single point (16 atoms, 80 k-points): 15 s on 16 vCPUs (Intel Xeon).", "Together these used 7.2 vCPU-minutes."]}}